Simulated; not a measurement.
{"formula": "LaInSn6", "space_group": "P4/mmm", "property": "plasma frequency and Fermi velocity", "method": {"name": "r²SCAN", "program": "The DFT code and BoltzTraP2 26.3.1", "known_error": "In our tests on 28 metals, its plasma frequencies missed the measured ones by 13% in the median and were mostly too high, most of all in the magnets Fe and FeSn, at 1.7 and 2.6 times the measured."}, "notes": ["BoltzTraP2 interpolated the bands from 4095 irreducible k-points. The sums over the Fermi surface are at 300 K, without spin–orbit coupling. The plasma frequency is Drude's, unscreened. All electrons are taken to have one mean free path λ, which isn't calculated. Correlations that make electrons heavier are left out.", "The remaining notes are on the crystal's structure and ground state.", "r²SCAN puts grey tin, the reference for Sn, about 0.1 eV per atom too far below white tin, the metal (against the real difference in Mehl et al., arXiv:2010.07168). So a metal's formation energy can be about 0.1 eV too high for each Sn atom, as our fit to measured intermetallics also finds, with a wide scatter. That changes its energy above the hull only where elemental Sn is a competing phase."], "structure": {"cell": {"a": 6.889, "c": 4.605}, "sites": [["La", "1a", 0, 0, 0], ["In", "1c", 0.5, 0.5, 0], ["Sn", "2f", 0, 0.5, 0], ["Sn", "4k", 0.2665, 0.2665, 0.5]], "relaxed_in": "r²SCAN", "starting_structure": "a calculated one from the Alexandria database"}, "values": {"plasma_frequency_eV": 5.02, "rms_fermi_velocity_1e5_m_per_s": 7.98, "resistivity_times_mean_free_path_1e-16_ohm_m2": 17.7, "lowest_plasma_frequency_eV": 4.81, "highest_plasma_frequency_eV": 5.43, "resistivity_times_mean_free_path_along_best_axis_1e-16_ohm_m2": 15.1, "resistivity_times_mean_free_path_along_worst_axis_1e-16_ohm_m2": 19.3}, "ground_state": {"method": "r²SCAN", "program": "dft", "energy_above_hull_meV_per_atom": 119, "magnetic_order": "none"}, "notes_on_the_results": {"notes": ["The plasma frequency is 4.81 eV in the ab plane and 5.43 along c, with a root mean square of 5.02. On their own k-mesh, these sums have 0.41 states per eV and atom at the Fermi level.", "The resistivity times λ is 19.3 × 10⁻¹⁶ Ω m² in the ab plane and 15.1 along c, with a harmonic mean of 17.7."]}, "run_times": {"this_property": ["r²SCAN single point with band energies, 2 runs (8 atoms, 192 k-points): 14 s (bands at 45 k-points) and 20 s (bands at 110 k-points) on 4 vCPUs (AMD EPYC).", "r²SCAN single point with band energies, 10 runs (8 atoms, 192 k-points): from 8 s (bands at 320 k-points) to 40 s (bands at 2,048 k-points) on 16 vCPUs (AMD EPYC), summing to 3.4 min.", "BoltzTraP2, band interpolation and Boltzmann transport, 5 runs (8 atoms): from 6 s (5 bands, 45 irreducible k-points) to 31 s (8 bands, 1,540 irreducible k-points) on 4 vCPUs (AMD EPYC), summing to 75 s.", "BoltzTraP2, band interpolation and Boltzmann transport (8 atoms, 8 bands, 4,095 irreducible k-points): 2.0 min on 32 vCPUs (AMD EPYC).", "Together these used 2.1 vCPU-hours."]}}